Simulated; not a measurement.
{"formula": "LaPd3Au2", "space_group": "P6/mmm", "property": "relaxed structure and formation energy", "method": {"name": "r²SCAN", "program": "dft", "known_error": "On alloys and other crystals with few anions or none in our tests, it missed measured formation enthalpies by 0.05 eV per atom and volumes by 1.5% on average. Its competing phases and elements may have used one too. Put on one zero, their energies agreed within 0.13 meV per atom in nine of ten, but about one magnetic run in fifty ended in another state."}, "notes": ["A learned potential took the relaxation's first steps, and DFT finished it. No distortion of lower symmetry was looked for, except any that an order of spins or orbitals brings, so the crystal may be unstable against one.", "The values with spin–orbit coupling rest on a further run, with no atom moved. All the others leave it out.", "The hull is built from a list of measured and predicted phases of these elements, in the same method. Most of those were relaxed by a learned potential and then loosely by DFT, which in a few left the potential's cell as it was.", "In our tests the cohesive energies of 22 transition metals missed by 0.4 eV per atom on average, and a compound carries its elements' errors in proportion.", "The states at the Fermi level are averaged over about 0.1 eV.", "The formation energy is relative to double hcp La, fcc Pd (ferromagnetic in r²SCAN, unlike the real metal; the moments lower it by about 10 meV per atom) and fcc Au.", "Our list of phases has no other structure of this formula, so none was compared."], "structure": {"cell": {"a": 5.497, "c": 4.465}, "sites": [["La", "1a", 0, 0, 0], ["Pd", "3g", 0.5, 0, 0.5], ["Au", "2c", "1/3", "2/3", 0]], "relaxed_in": "r²SCAN", "before_relaxation": {"source": "a calculated one from the Alexandria database", "space_group": "P6/mmm", "cell": {"a": 5.525, "c": 4.532}, "sites": [["La", "1a", 0, 0, 0], ["Pd", "3g", 0.5, 0, 0.5], ["Au", "2c", "1/3", "2/3", 0]]}}, "values": {"formation_energy_eV_per_atom": -0.654, "energy_above_hull_meV_per_atom": 14, "cohesive_energy_eV_per_atom": 4.5, "band_gap_eV": 0.0, "states_at_fermi_level_per_eV_per_atom": 0.38, "unenhanced_sommerfeld_coefficient_mJ_per_K2_per_mol_of_atoms": 0.89, "density_g_per_cm3": 12.11, "volume_Å3_per_atom": 19.47, "magnetic_order": "none", "formation_energy_with_spin_orbit_eV_per_atom": -0.663, "band_gap_with_spin_orbit_eV": 0.0, "states_at_fermi_level_with_spin_orbit_per_eV_per_atom": 0.35, "dimensions_of_bonding": 3, "is_polar": false, "nearest_neighbours_Å": {"Pd–Au": 2.74, "La–Au": 3.17}, "neighbours": {"La": "6 Au at 3.17 Å and 12 Pd at 3.54 Å", "Pd": "4 Au at 2.74 Å, 4 Pd at 2.75 Å and 4 La at 3.54 Å [icosahedron]", "Au": "6 Pd at 2.74 Å, 3 La at 3.17 Å and 3 Au at 3.17 Å"}, "lowest_mixture_of_other_formulas": [{"formula": "La2Pd7Au3", "space_group": "Pmm2", "share_of_atoms": 0.667, "formation_energy_eV_per_atom": -0.656, "structure_is_from": "our own calculations"}, {"formula": "LaPd2Au3", "space_group": "Imm2", "share_of_atoms": 0.333, "formation_energy_eV_per_atom": -0.694, "structure_is_by_analogy": true}], "energy_above_that_mixture_meV_per_atom": 14}, "notes_on_the_results": {"notes": ["The relaxed crystal is itself among the listed phases, one from Alexandria.", "No lower state came from starting with parallel spins."]}, "run_times": {"relaxation_and_ground_state": ["The learned potential PET-MAD, first guess at the structure, which DFT may not use (6 atoms): 12 s on 4 vCPUs (AMD EPYC).", "r²SCAN single point, 5 runs (6 atoms): from 7 s (392 k-points, light settings) to 12 s (891 k-points) on 4 vCPUs (AMD EPYC), summing to 48 s.", "r²SCAN relaxation (6 atoms, 441 k-points, 4 steps): 13 s on 4 vCPUs (AMD EPYC).", "r²SCAN single point with band energies (6 atoms, 441 k-points, bands at 166 k-points): 11 s on 4 vCPUs (AMD EPYC).", "r²SCAN single point with density of states (6 atoms, 189 k-points, 1,512-point k-mesh for the density of states): 9 s on 4 vCPUs (AMD EPYC).", "r²SCAN+SOC single point with density of states (6 atoms, 189 k-points, 1,512-point k-mesh for the density of states): 14 s on 16 vCPUs (AMD EPYC).", "Together these used 9.9 vCPU-minutes."]}}